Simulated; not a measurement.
{"material": "amorphous SiO₂/largely crystalline HfO₂ with an oxide layer of 75% Ga and 25% Y", "family": "dipole layers between amorphous silica and largely crystalline hafnia", "design": {"dopant": "Ga", "codopant": "Y", "share": 25}, "added_cations_1e14_per_cm2": {"Ga": 5.44, "Y": 1.81}, "method": "Learned potentials made this structure. NEP89 quenched the two films, and PET-MAD relaxed them, and then, with every mass set to 25 u, melted the middle of the stack at 5000 K, held it at 3200 K for 4.5 ps, cooled it to 1400 K in 9 ps and then to 100 K, and relaxed it. r²SCAN at 500 eV (PAW, Γ point, dipole correction) then relaxed it for up to 12 steps, towards 0.12 eV/Å. Atoms tagged 0 stayed where the potentials put them, and those tagged 2 moved as one body. The undoped stacks' and crystalline oxides' values were calculated beforehand in the DFT code, with the same PAW files. A threshold shift is the vacuum step of a blank, which is the same stack with a layer of HfO₂, less this stack's.", "check_against_measurements": "This method missed its check: for six elements, differences between mean shifts were 0.32 V off, where 0.25 was allowed and predicting no change gives 0.44. That supports a large change's direction, and not its size. The other quantities are unchecked. No measured shift was compared for Ga. Measured with Y alone, in other stacks: −0.14 V for 0.1 nm of its oxide, and −0.22 V for 0.7 nm (Zheng et al., IEEE Transactions on Electron Devices, 2022).", "limits": "There is no silicon channel, gate metal or fixed charge, and the layer was put at the interface by hand. The potentials have no explicit long-range electrostatics. PET-MAD's energies favour large dipoles more than r²SCAN's do, so it probably exaggerates differences between layers. The slab's free faces can set its gap. The melt's height is fixed by an assumed volume for each oxide, which the added thickness mostly repeats.", "note": "This is one small glass. Its step scatters from glass to glass by 0.6 to 1.2 V, depending on the layer, so only the mean of many is a prediction. A state's shares are as the DFT code divides it among the atoms, and another division would give other shares.", "zero_of_the_shifts": "The blank only adds HfO₂ to HfO₂, which should shift nothing, yet its vacuum step lies 0.26 ± 0.05 V from that of the stack with no layer, for an unknown cause. So the zero of these shifts is unsure by about that much, and those from the blank were mostly more negative than the measured ones. This layer's mean shift is negative from the blank and positive from the stack with no layer, so the calculation doesn't show which way it moves a threshold.", "threshold_shift_of_all_cells_V": {"mean": -0.03, "standard_error": 0.063, "cells": 128, "mean_from_the_stack_with_no_layer": 0.234}, "r2SCAN": {"vacuum_step_hafnia_less_silica_eV": -1.531, "slab_gap_eV": 3.975, "highest_filled_state_shares": {"O": 0.95, "Si": 0.0, "Hf": 0.03, "Ga": 0.02, "Y": 0.0}, "lowest_empty_state_shares": {"O": 0.56, "Si": 0.07, "Hf": 0.07, "Ga": 0.28, "Y": 0.02}, "threshold_shift_V": 0.763, "largest_force_left_eV_per_angstrom": 0.82, "dopants": {"Ga": {"effective_coordination_number": 4.33, "oxygen_bond_angstrom": 1.889, "share_of_its_oxygens_on_Si": 0.43, "share_of_its_oxygens_on_Hf": 0.62}, "Y": {"effective_coordination_number": 5.07, "oxygen_bond_angstrom": 2.252, "share_of_its_oxygens_on_Si": 0.64, "share_of_its_oxygens_on_Hf": 0.73}}, "Si_O_Si_bridges": 38, "oxygens_on_one_Si": 20, "O_O_bonds": 0}, "structure_from_the_learned_potentials": {"cell_angstrom": [10.5, 10.5, 29.0], "elements": "O Si Si O O Si Si O O Si O O O O O O Si Si O O O O O Si O O O O O Si O O Si Si Si O O O O O Si O Si O O Si O Si O O O O O O Si Si Si O Si O Si O O O O O Si Si Si O O O O O Hf O O O O O Hf O Hf O Hf O O O O Hf O O O O O Hf O Hf Hf O Hf O O Hf Hf O O O O Hf O O Hf O O Hf Hf O Hf Hf O Hf Hf O O O Hf O O O O Hf O Hf O O Hf Hf O O O O O O Ga O Y O Ga O Ga O Ga O Ga O O O O Ga O O Y O", "tags": "10001001011011011111001100001111101001110010110010011001110010110010011122221221212122121122222112222121121211221221121211111121211221122211111111111111111111111111", "positions_angstrom": [[0.234, 3.987, 10.508], [0.858, 0.258, 6.666], [0.683, 7.931, 6.318], [0.767, 7.976, 7.949], [3.418, 1.238, 19.529], [5.648, 7.048, 6.573], [1.409, 3.101, 6.731], [6.726, 6.949, 15.356], [6.904, 7.275, 5.521], [7.256, 9.914, 12.932], [2.904, 10.059, 12.371], [8.52, 2.298, 8.194], [8.643, 4.993, 11.683], [6.174, 1.606, 9.593], [2.857, 6.079, 8.038], [4.236, 0.108, 10.229], [5.272, 6.832, 11.181], [6.692, 2.816, 16.138], [9.462, 7.3, 11.048], [2.23, 8.953, 9.974], [10.346, 3.455, 6.473], [1.143, 9.414, 5.784], [7.726, 0.206, 14.31], [9.882, 8.759, 11.531], [4.306, 6.373, 5.917], [8.108, 4.556, 6.972], [7.948, 8.412, 7.605], [8.141, 2.042, 5.721], [8.634, 9.556, 12.163], [7.496, 2.494, 9.442], [0.552, 5.49, 12.874], [2.092, 6.494, 10.722], [6.858, 5.724, 16.416], [8.178, 8.204, 5.985], [5.82, 0.262, 10.388], [1.36, 10.481, 8.189], [1.685, 6.778, 5.791], [1.398, 1.844, 10.812], [6.507, 9.493, 9.615], [4.476, 8.252, 11.373], [8.206, 0.493, 6.274], [6.148, 6.028, 7.721], [10.15, 4.489, 12.072], [6.993, 0.261, 7.369], [2.007, 8.356, 16.135], [3.384, 9.446, 10.991], [1.627, 2.932, 8.318], [8.802, 3.104, 6.797], [10.228, 9.539, 10.112], [5.395, 8.51, 7.302], [6.852, 3.969, 9.223], [6.427, 8.706, 13.599], [4.612, 6.079, 9.934], [9.749, 0.4, 6.788], [2.838, 5.842, 6.444], [1.62, 3.232, 9.901], [8.3, 6.277, 10.731], [6.862, 6.962, 10.929], [6.639, 9.308, 8.038], [1.596, 1.596, 6.098], [3.228, 9.494, 16.111], [2.412, 4.269, 6.159], [5.147, 6.073, 12.591], [8.38, 2.043, 10.724], [9.667, 7.594, 5.795], [8.064, 9.692, 5.28], [3.049, 5.764, 9.667], [0.899, 9.18, 9.04], [7.376, 5.182, 8.29], [8.47, 5.96, 9.156], [2.405, 0.134, 15.253], [2.904, 4.161, 10.062], [4.506, 6.59, 21.909], [4.176, 8.339, 23.72], [3.027, 10.089, 23.294], [6.984, 4.84, 23.674], [0.544, 3.366, 17.773], [9.429, 8.342, 23.717], [7.027, 10.093, 21.714], [2.143, 4.523, 15.625], [0.363, 1.34, 22.188], [9.329, 8.846, 16.329], [5.62, 4.839, 22.195], [7.933, 8.081, 18.875], [3.03, 3.089, 23.292], [1.732, 4.845, 23.67], [2.984, 8.154, 19.52], [7.033, 6.584, 21.712], [6.174, 4.33, 15.722], [7.015, 9.951, 19.521], [4.503, 3.09, 21.901], [4.502, 10.092, 21.909], [9.754, 6.593, 21.904], [1.731, 1.34, 23.66], [9.428, 4.845, 23.72], [2.214, 9.903, 19.474], [0.353, 5.039, 20.084], [8.283, 6.59, 23.297], [5.618, 1.342, 22.199], [9.426, 1.335, 23.716], [8.282, 3.091, 23.302], [2.752, 4.312, 19.345], [1.778, 3.094, 21.708], [9.658, 4.822, 18.393], [6.585, 6.579, 19.555], [7.033, 3.09, 21.716], [4.599, 8.896, 15.517], [9.754, 3.094, 21.912], [0.859, 1.405, 19.963], [4.022, 3.72, 15.278], [9.748, 10.09, 21.899], [6.987, 8.339, 23.666], [4.883, 7.253, 14.135], [1.778, 10.087, 21.707], [1.782, 6.589, 21.707], [7.033, 3.327, 19.656], [9.787, 8.564, 18.355], [4.172, 1.344, 23.72], [10.171, 1.504, 18.303], [3.03, 6.589, 23.295], [8.855, 2.84, 18.959], [4.781, 1.337, 17.922], [1.744, 6.514, 19.453], [8.077, 5.156, 19.587], [2.451, 6.077, 17.602], [6.068, 1.356, 19.899], [0.369, 4.844, 22.193], [0.58, 8.501, 12.567], [1.735, 8.342, 23.664], [3.518, 10.191, 17.569], [0.527, 8.44, 20.022], [8.281, 10.089, 23.296], [6.984, 1.344, 23.675], [0.46, 9.89, 15.657], [5.789, 8.401, 20.11], [4.174, 4.835, 23.715], [0.367, 8.343, 22.189], [5.616, 8.341, 22.196], [6.448, 2.78, 17.778], [8.9, 10.484, 18.995], [5.672, 4.778, 20.111], [9.998, 1.031, 16.339], [6.248, 10.317, 17.686], [0.018, 6.695, 18.163], [10.076, 2.075, 11.148], [10.098, 2.981, 12.785], [2.116, 1.257, 13.244], [3.458, 2.809, 13.717], [9.126, 1.448, 14.669], [0.052, 0.51, 13.956], [2.356, 2.69, 19.993], [3.555, 2.832, 17.113], [2.487, 6.422, 15.722], [4.294, 5.843, 15.4], [2.243, 4.165, 17.517], [8.128, 2.677, 15.498], [6.026, 6.188, 17.722], [6.334, 0.273, 11.922], [2.77, 7.126, 13.873], [1.595, 6.94, 12.447], [0.817, 10.056, 17.902], [5.432, 1.878, 15.747], [6.976, 9.139, 15.847], [8.348, 5.275, 16.86]]}, "structure_after_r2SCAN": {"cell_angstrom": [10.5, 10.5, 29.0], "elements": "O Si Si O O Si Si O O Si O O O O O O Si Si O O O O O Si O O O O O Si O O Si Si Si O O O O O Si O Si O O Si O Si O O O O O O Si Si Si O Si O Si O O O O O Si Si Si O O O O O Hf O O O O O Hf O Hf O Hf O O O O Hf O O O O O Hf O Hf Hf O Hf O O Hf Hf O O O O Hf O O Hf O O Hf Hf O Hf Hf O Hf Hf O O O Hf O O O O Hf O Hf O O Hf Hf O O O O O O Ga O Y O Ga O Ga O Ga O Ga O O O O Ga O O Y O", "tags": "10001001011011011111001100001111101001110010110010011001110010110010011122221221212122121122222112222121121211221221121211111121211221122211111111111111111111111111", "positions_angstrom": [[0.025, 4.035, 10.48], [0.858, 0.258, 6.666], [0.683, 7.931, 6.318], [0.767, 7.976, 7.949], [3.039, 1.658, 19.088], [5.648, 7.048, 6.573], [1.409, 3.101, 6.731], [6.522, 7.344, 15.003], [6.904, 7.275, 5.521], [7.119, 10.291, 12.71], [2.988, 10.105, 12.308], [8.52, 2.298, 8.194], [8.397, 5.114, 11.586], [6.138, 1.677, 9.419], [2.857, 6.079, 8.038], [4.151, 0.103, 10.035], [5.222, 6.816, 11.101], [6.453, 3.147, 15.776], [9.306, 7.435, 11.05], [2.189, 8.942, 10.006], [10.346, 3.455, 6.473], [1.143, 9.414, 5.784], [7.676, 0.65, 13.98], [9.693, 8.917, 11.487], [4.306, 6.373, 5.917], [8.108, 4.556, 6.972], [7.948, 8.412, 7.605], [8.141, 2.042, 5.721], [8.411, 9.824, 11.87], [7.519, 2.5, 9.446], [0.297, 5.579, 12.741], [1.853, 6.565, 10.576], [6.638, 6.055, 15.963], [8.178, 8.204, 5.985], [5.718, 0.375, 10.214], [1.36, 10.481, 8.189], [1.685, 6.778, 5.791], [1.258, 1.945, 10.872], [6.474, 9.561, 9.604], [4.448, 8.259, 11.362], [8.206, 0.493, 6.274], [6.148, 6.028, 7.721], [9.882, 4.567, 11.949], [6.993, 0.261, 7.369], [1.741, 8.699, 15.653], [3.39, 9.469, 10.921], [1.627, 2.932, 8.318], [8.802, 3.104, 6.797], [10.228, 9.593, 10.088], [5.395, 8.51, 7.302], [6.852, 3.969, 9.223], [6.278, 9.124, 13.404], [4.45, 6.027, 9.973], [9.749, 0.4, 6.788], [2.838, 5.842, 6.444], [1.394, 3.282, 9.893], [8.196, 6.392, 10.613], [6.744, 7.051, 10.649], [6.639, 9.308, 8.038], [1.596, 1.596, 6.098], [2.954, 9.837, 15.74], [2.412, 4.269, 6.159], [5.24, 6.169, 12.558], [8.39, 1.985, 10.71], [9.667, 7.594, 5.795], [8.064, 9.692, 5.28], [2.891, 5.764, 9.661], [0.899, 9.18, 9.04], [7.376, 5.182, 8.29], [8.499, 6.008, 9.082], [2.157, 0.482, 14.865], [2.682, 4.202, 10.128], [4.144, 6.996, 21.42], [3.814, 8.746, 23.231], [2.665, 10.496, 22.805], [6.623, 5.246, 23.185], [0.286, 3.735, 17.267], [9.067, 8.749, 23.228], [6.666, 10.499, 21.225], [1.977, 4.88, 15.156], [0.002, 1.746, 21.698], [9.109, 9.23, 15.791], [5.258, 5.245, 21.706], [7.569, 8.514, 18.183], [2.668, 3.496, 22.802], [1.371, 5.251, 23.181], [2.607, 8.549, 19.065], [6.671, 6.99, 21.223], [6.053, 4.653, 15.204], [6.71, 10.356, 19.032], [4.142, 3.496, 21.412], [4.14, 10.499, 21.42], [9.393, 7.0, 21.415], [1.369, 1.746, 23.171], [9.066, 5.251, 23.231], [1.84, 10.307, 18.994], [0.037, 5.412, 19.617], [7.922, 6.996, 22.808], [5.256, 1.748, 21.71], [9.064, 1.742, 23.226], [7.92, 3.497, 22.813], [2.42, 4.702, 18.881], [1.416, 3.5, 21.219], [9.387, 5.179, 17.913], [6.312, 6.965, 19.054], [6.672, 3.497, 21.227], [4.341, 9.234, 15.201], [9.392, 3.5, 21.423], [0.456, 1.798, 19.415], [3.886, 4.125, 14.82], [9.386, 10.496, 21.41], [6.625, 8.746, 23.177], [4.709, 7.654, 13.78], [1.416, 10.493, 21.218], [1.42, 6.996, 21.218], [6.762, 3.746, 19.186], [9.511, 8.956, 17.822], [3.811, 1.751, 23.231], [9.867, 1.87, 17.662], [2.668, 6.995, 22.806], [8.558, 3.212, 18.424], [4.439, 1.736, 17.544], [1.433, 6.888, 18.98], [7.81, 5.554, 19.118], [2.178, 6.45, 17.154], [5.729, 1.747, 19.44], [0.007, 5.25, 21.704], [0.28, 8.643, 12.671], [1.373, 8.748, 23.175], [3.195, 10.552, 17.188], [0.144, 8.86, 19.549], [7.92, 10.496, 22.807], [6.622, 1.75, 23.186], [0.221, 10.069, 14.88], [5.512, 8.791, 19.618], [3.813, 5.242, 23.226], [0.006, 8.75, 21.7], [5.254, 8.747, 21.706], [6.049, 3.218, 17.374], [8.565, 10.889, 18.37], [5.382, 5.193, 19.639], [10.114, 1.385, 15.612], [5.903, 10.75, 17.245], [-0.263, 7.076, 17.695], [9.98, 1.75, 11.505], [9.65, 3.173, 12.817], [2.28, 1.482, 12.877], [3.357, 3.242, 13.236], [9.014, 2.006, 14.242], [-0.106, 0.793, 13.129], [1.927, 3.092, 19.485], [3.311, 3.21, 16.64], [2.325, 6.765, 15.32], [4.144, 6.235, 15.085], [2.002, 4.529, 17.032], [7.993, 2.862, 15.52], [5.769, 6.411, 17.274], [6.101, 0.599, 11.764], [2.614, 7.353, 13.494], [1.304, 7.022, 12.267], [0.502, 10.404, 17.399], [5.203, 2.257, 15.279], [6.794, 9.496, 15.575], [8.142, 5.655, 16.385]]}, "run_times": ["melt and quench of 2 cells with the learned potential PET-MAD, 64 runs (164 atoms): 2,656 to 9,174 s each on 4 vCPUs (AMD EPYC, Intel Xeon).", "r²SCAN relaxation, 128 runs (164 atoms): 116 to 869 s each on 16 vCPUs (AMD EPYC, Intel Xeon).", "HSE06 single point, 4 runs (164 atoms): 796 to 1,583 s each on 16 vCPUs (Intel Xeon)."]}